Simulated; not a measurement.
{"formula": "Sc4ZrGa5", "space_group": "P4/mmm", "property": "magnetic moments under pressure", "method": {"name": "r²SCAN, from cells of slightly less and more volume with the shape and atoms relaxed, at 0 K", "program": "dft", "known_error": "In our tests of r²SCAN on three strongly magnetic metals, the net moment's fall with pressure was within 12% of the measured one in two of them, but three times too small in YFe₂, and in 29 crystals whose d ln m/d ln V was 1 or more, another meta-GGA found no magnetic order in half, and typically differed by a factor of two in the rest."}, "caution": "The crystal's structure or ground state is in some doubt; see the notes after the results.", "values": {"log_moment_slope_with_log_volume": 0.8, "hydrostatic_bulk_modulus_GPa": 88.9}, "structure": {"cell": {"a": 3.058, "c": 19.865}, "sites": [["Sc", "2g", 0, 0, 0.2007], ["Sc", "2g", 0, 0, 0.4001], ["Zr", "1a", 0, 0, 0], ["Ga", "1d", 0.5, 0.5, 0.5], ["Ga", "2h", 0.5, 0.5, 0.101], ["Ga", "2h", 0.5, 0.5, 0.3006]], "relaxed_in": "r²SCAN", "starting_structure": "a calculated one from the Alexandria database"}, "ground_state": {"method": "r²SCAN", "program": "dft", "energy_above_hull_meV_per_atom": 69, "magnetic_order": "antiferromagnetic", "kind_of_order_is_decided_in_this_method": false}, "notes_on_the_results": {"notes": ["With 2% less and more volume (steps of 0.02 in ln V), and the shape and atoms relaxed, in the same magnetic order, the pressure changes by +1.85 and −1.70 GPa, which is a bulk modulus of 88.9 GPa. Each 1% of volume changes a by 0.36% and c by 0.28%.", "The integral of the spin density's size, which is 0.16 μB per atom, changes by −1.52% when squeezed and by +1.66% when stretched, so d ln m/d ln V is 0.80.", "The remaining notes are on the crystal's structure and ground state.", "The magnetic order is undecided, since the lowest states are too close to rank with confidence. DFT often gives a metal weak moments that the real one lacks, so this one's may not be real."]}, "run_times": {"this_property": ["r²SCAN relaxation in a fixed cell, 7 runs (10 atoms, 512 k-points, spin-polarised): from 38 s (1 step) to 53 s (3 steps) on 16 vCPUs (Intel Xeon), summing to 5.2 min."]}}